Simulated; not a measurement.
{"formula": "LaAgSn2Te4", "space_group": "P2/m", "property": "band gap", "method": {"name": "HSE06, without phonons or spin–orbit coupling, but for the values that name the coupling", "program": "dft", "known_error": "In our tests on 80 compounds of Cu or Ag, HSE06 missed the measured gap by 0.35 eV on average, and was usually too narrow."}, "notes": ["The change that spin–orbit coupling makes to the gap is from HSE06 made self-consistent with it.", "Coordinates of k are in the reciprocal axes of the conventional cell."], "structure": {"cell": {"a": 7.585, "b": 4.486, "c": 7.942, "beta": 109.63}, "sites": [["Ag", "1a", 0, 0, 0], ["La", "1e", 0.5, 0.5, 0], ["Sn", "1f", 0, 0.5, 0.5], ["Sn", "1g", 0.5, 0, 0.5], ["Te", "2m", 0.2445, 0, 0.7476], ["Te", "2n", 0.2389, 0.5, 0.2421]], "relaxed_in": "r²SCAN+rVV10", "starting_structure": "a calculated one from the Alexandria database"}, "values": {"band_gap_eV": 0.76, "gap_type": "indirect", "valence_top_at": "zone-boundary point k = (0, 0.5, 0)", "conduction_bottom_at": "zone-boundary point k = (0, 0.5, 0.5)", "least_direct_gap_eV": 1.14, "least_direct_gap_at": "zone-boundary point k = (0, 0, 0.5)", "band_gap_with_spin_orbit_eV": 0.69, "least_direct_gap_with_spin_orbit_eV": 0.96}, "ground_state": {"method": "r²SCAN+rVV10", "program": "dft", "energy_above_hull_meV_per_atom": 103, "band_gap_eV": 0.46, "band_gap_with_spin_orbit_eV": 0.44, "magnetic_order": "none"}, "run_times": {"this_property": ["HSE06 single point with band energies, 2 runs (8 atoms): 13 s (18 k-points, bands at 2 k-points) and 23 s (54 k-points, bands at 8 k-points) on 16 vCPUs (AMD EPYC).", "HSE06 single point (8 atoms, 54 k-points): 20 s on 16 vCPUs (Intel Xeon).", "HSE06+SOC single point with band energies (8 atoms, 18 k-points, bands at 2 k-points): 83 s on 16 vCPUs (AMD EPYC).", "Together these used 37 vCPU-minutes."]}}